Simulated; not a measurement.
{"material": "amorphous SiO₂/largely crystalline HfO₂ with an oxide layer of 50% Ac and 50% Ge", "family": "dipole layers between amorphous silica and largely crystalline hafnia", "design": {"dopant": "Ge", "codopant": "Ac", "share": 50}, "added_cations_1e14_per_cm2": {"Ac": 3.63, "Ge": 3.63}, "method": "Learned potentials made this structure. NEP89 quenched the two films, and PET-MAD relaxed them, and then, with every mass set to 25 u, melted the middle of the stack at 5000 K, held it at 3200 K for 4.5 ps, cooled it to 1400 K in 9 ps and then to 100 K, and relaxed it. r²SCAN at 500 eV (PAW, Γ point, dipole correction) then relaxed it for up to 12 steps, towards 0.12 eV/Å. Atoms tagged 0 stayed where the potentials put them, and those tagged 2 moved as one body. The undoped stacks' and crystalline oxides' values were calculated beforehand in the DFT code, with the same PAW files. A threshold shift is the vacuum step of a blank, which is the same stack with a layer of HfO₂, less this stack's.", "check_against_measurements": "This method missed its check: for six elements, differences between mean shifts were 0.32 V off, where 0.25 was allowed and predicting no change gives 0.44. That supports a large change's direction, and not its size. The other quantities are unchecked. No measured shift was compared for Ac. No measured shift was compared for Ge.", "limits": "There is no silicon channel, gate metal or fixed charge, and the layer was put at the interface by hand. The potentials have no explicit long-range electrostatics. PET-MAD's energies favour large dipoles more than r²SCAN's do, so it probably exaggerates differences between layers. The slab's free faces can set its gap. The melt's height is fixed by an assumed volume for each oxide, which the added thickness mostly repeats.", "note": "This is one small glass. Its step scatters from glass to glass by 0.6 to 1.2 V, depending on the layer, so only the mean of many is a prediction. A state's shares are as the DFT code divides it among the atoms, and another division would give other shares.", "zero_of_the_shifts": "The blank only adds HfO₂ to HfO₂, which should shift nothing, yet its vacuum step lies 0.26 ± 0.05 V from that of the stack with no layer, for an unknown cause. So the zero of these shifts is unsure by about that much, and those from the blank were mostly more negative than the measured ones.", "threshold_shift_of_all_cells_V": {"mean": -0.442, "standard_error": 0.082, "cells": 124, "mean_from_the_stack_with_no_layer": -0.177}, "r2SCAN": {"vacuum_step_hafnia_less_silica_eV": -1.812, "slab_gap_eV": 3.348, "highest_filled_state_shares": {"O": 0.95, "Si": 0.05, "Hf": 0.0, "Ac": 0.01, "Ge": 0.0}, "lowest_empty_state_shares": {"O": 0.51, "Si": 0.0, "Hf": 0.47, "Ac": 0.01, "Ge": 0.01}, "threshold_shift_V": 0.319, "largest_force_left_eV_per_angstrom": 0.095, "dopants": {"Ac": {"effective_coordination_number": 5.98, "oxygen_bond_angstrom": 2.557, "share_of_its_oxygens_on_Si": 0.45, "share_of_its_oxygens_on_Hf": 0.64}, "Ge": {"effective_coordination_number": 3.88, "oxygen_bond_angstrom": 1.752, "share_of_its_oxygens_on_Si": 0.44, "share_of_its_oxygens_on_Hf": 0.56}}, "Si_O_Si_bridges": 40, "oxygens_on_one_Si": 16, "O_O_bonds": 0}, "HSE06_on_that_structure": {"vacuum_step_hafnia_less_silica_eV": -1.923, "slab_gap_eV": 4.405}, "structure_from_the_learned_potentials": {"cell_angstrom": [10.5, 10.5, 29.0], "elements": "O Si Si O O Si Si O O Si O O Si O O O O O Si O O O O O O O O O Si O O Si O O O Si Si O O O Si O O O Si O O Si O O Si Si Si O Si O O O O Si O O Si Si Si O Si Si O O O O Hf Hf O Hf Hf O O O Hf Hf O O O O O O O O O O Hf O O O Hf Hf Hf O O O O O O Hf O Hf O O O O O O O O O Hf Hf Hf O O O Hf O O O Hf O O Hf Hf Hf O O Hf O O Hf O O Hf O Hf O O Ac Ge O O Ac O O Ac O O Ac O O O O Ge Ge O O Ge", "tags": "1000101111101001001100001010101011101111000010000101110001101010001001101211121122121222121222211212211122211212112222212111111212112122221111221111111111111111111111", "positions_angstrom": [[10.242, 0.015, 9.933], [2.773, 7.508, 5.94], [5.548, 6.995, 6.744], [3.584, 1.217, 7.685], [2.497, 1.652, 10.064], [3.217, 6.475, 8.451], [0.159, 4.957, 10.404], [3.006, 2.699, 12.494], [4.156, 10.221, 9.839], [4.613, 9.922, 11.36], [7.589, 2.586, 9.166], [2.497, 7.604, 7.54], [1.858, 2.54, 11.237], [8.548, 8.969, 5.782], [0.393, 4.509, 6.519], [0.068, 9.776, 12.609], [6.854, 7.806, 7.256], [10.115, 5.268, 8.882], [3.819, 1.218, 9.264], [3.575, 10.493, 12.478], [9.142, 8.653, 8.353], [6.147, 5.694, 5.983], [2.276, 0.732, 5.553], [8.913, 0.657, 7.319], [1.408, 3.905, 10.486], [10.33, 0.14, 5.175], [0.568, 1.756, 11.808], [8.212, 4.478, 7.226], [10.205, 0.391, 11.552], [4.796, 1.503, 5.403], [9.624, 4.436, 11.568], [2.027, 4.667, 6.473], [3.012, 6.69, 10.001], [7.702, 8.829, 11.683], [4.993, 2.234, 9.717], [0.05, 9.358, 8.773], [6.098, 3.332, 9.297], [1.219, 4.452, 13.312], [5.999, 0.272, 11.628], [2.269, 8.144, 11.988], [6.69, 4.342, 6.683], [7.545, 0.778, 5.059], [4.416, 7.71, 5.788], [2.776, 3.269, 6.063], [7.478, 10.351, 11.111], [5.593, 3.934, 7.826], [2.401, 5.958, 5.505], [9.656, 5.201, 7.334], [9.346, 6.672, 6.723], [8.58, 0.845, 11.801], [8.824, 0.057, 5.787], [6.012, 4.845, 12.067], [1.759, 7.47, 10.669], [1.033, 8.382, 9.572], [1.202, 10.078, 5.88], [2.55, 5.073, 7.961], [4.798, 6.534, 8.105], [0.635, 6.357, 11.046], [6.112, 4.463, 10.472], [6.364, 1.635, 5.816], [6.905, 3.782, 12.897], [6.475, 1.238, 7.398], [10.112, 4.665, 13.129], [3.366, 1.736, 6.17], [7.773, 1.135, 8.382], [0.888, 9.844, 7.471], [2.552, 0.091, 15.848], [8.456, 7.984, 7.048], [6.737, 3.186, 5.571], [6.811, 6.27, 12.411], [7.522, 10.493, 9.504], [1.851, 8.677, 5.287], [4.334, 3.879, 19.781], [4.47, 2.32, 23.515], [2.82, 10.137, 20.098], [4.135, 0.636, 19.055], [10.398, 5.994, 18.416], [2.719, 1.171, 23.939], [4.228, 5.31, 18.373], [6.383, 7.955, 19.569], [2.717, 10.237, 22.412], [6.222, 10.236, 22.41], [6.854, 7.52, 16.769], [4.47, 3.573, 21.933], [6.161, 4.758, 20.275], [6.222, 8.863, 23.88], [9.72, 8.862, 23.891], [7.981, 8.825, 21.929], [5.859, 10.261, 17.321], [2.718, 6.424, 23.941], [6.788, 4.697, 17.669], [4.47, 0.848, 22.124], [9.717, 4.982, 22.416], [7.969, 6.1, 22.121], [6.221, 1.171, 23.938], [4.364, 7.43, 17.138], [8.267, 7.962, 20.093], [4.469, 7.57, 23.512], [5.943, 6.551, 18.263], [0.962, 8.824, 21.929], [7.972, 3.575, 21.932], [5.954, 0.408, 19.957], [1.286, 4.48, 18.233], [7.964, 2.341, 18.742], [0.969, 0.851, 22.123], [2.716, 4.984, 22.419], [4.468, 6.098, 22.126], [2.852, 5.82, 16.88], [5.024, 2.624, 18.116], [6.221, 3.612, 23.886], [3.093, 2.259, 19.76], [7.972, 0.851, 22.12], [3.484, 9.397, 15.306], [2.88, 0.352, 17.414], [0.968, 3.573, 21.936], [2.715, 8.863, 23.88], [6.219, 6.422, 23.939], [7.972, 2.318, 23.514], [6.219, 4.984, 22.415], [7.918, 4.133, 19.52], [4.471, 8.823, 21.929], [4.533, 4.965, 12.693], [8.213, 6.156, 19.028], [5.341, 8.776, 16.049], [9.046, 10.427, 17.261], [0.467, 1.832, 18.718], [10.182, 7.719, 19.47], [7.971, 7.57, 23.511], [2.657, 4.733, 20.382], [9.715, 3.61, 23.89], [3.083, 4.639, 14.06], [1.206, 3.261, 19.839], [0.966, 7.571, 23.513], [9.562, 5.158, 16.817], [9.716, 6.419, 23.941], [9.72, 10.232, 22.414], [9.719, 1.167, 23.941], [0.967, 6.099, 22.125], [7.46, 2.285, 14.022], [7.047, 2.809, 15.859], [9.843, 6.188, 13.652], [7.44, 0.446, 18.569], [2.719, 3.613, 23.891], [0.969, 2.317, 23.518], [9.266, 3.679, 14.163], [0.91, 10.242, 15.854], [1.06, 8.05, 13.881], [6.402, 7.965, 12.505], [2.856, 6.409, 14.88], [9.884, 4.518, 20.082], [8.044, 6.196, 15.154], [2.176, 4.116, 15.873], [6.253, 8.268, 14.24], [0.752, 9.853, 18.765], [8.941, 0.99, 14.724], [4.737, 4.508, 15.683], [0.142, 3.043, 16.343], [8.749, 9.918, 19.756], [1.367, 7.02, 17.44], [9.342, 8.46, 15.175], [5.479, 1.639, 13.963], [3.851, 1.412, 13.435], [5.732, 3.562, 16.763], [2.773, 1.383, 14.864], [4.965, 8.364, 11.608], [9.491, 10.11, 15.608]]}, "structure_after_r2SCAN": {"cell_angstrom": [10.5, 10.5, 29.0], "elements": "O Si Si O O Si Si O O Si O O Si O O O O O Si O O O O O O O O O Si O O Si O O O Si Si O O O Si O O O Si O O Si O O Si Si Si O Si O O O O Si O O Si Si Si O Si Si O O O O Hf Hf O Hf Hf O O O Hf Hf O O O O O O O O O O Hf O O O Hf Hf Hf O O O O O O Hf O Hf O O O O O O O O O Hf Hf Hf O O O Hf O O O Hf O O Hf Hf Hf O O Hf O O Hf O O Hf O Hf O O Ac Ge O O Ac O O Ac O O Ac O O O O Ge Ge O O Ge", "tags": "1000101111101001001100001010101011101111000010000101110001101010001001101211121122121222121222211212211122211212112222212111111212112122221111221111111111111111111111", "positions_angstrom": [[10.222, 0.042, 9.867], [2.773, 7.508, 5.94], [5.548, 6.995, 6.744], [3.584, 1.217, 7.685], [2.427, 1.68, 9.994], [3.217, 6.475, 8.451], [0.102, 4.954, 10.397], [2.866, 2.7, 12.432], [4.126, 10.256, 9.735], [4.526, 9.936, 11.256], [7.577, 2.576, 9.173], [2.497, 7.604, 7.54], [1.757, 2.534, 11.169], [8.548, 8.969, 5.782], [0.393, 4.509, 6.519], [-0.086, 9.755, 12.532], [6.854, 7.806, 7.256], [10.115, 5.268, 8.882], [3.783, 1.26, 9.25], [3.407, 10.486, 12.282], [9.142, 8.653, 8.353], [6.147, 5.694, 5.983], [2.276, 0.732, 5.553], [8.913, 0.657, 7.319], [1.371, 3.938, 10.484], [10.33, 0.14, 5.175], [0.481, 1.743, 11.744], [8.212, 4.478, 7.226], [10.108, 0.387, 11.486], [4.796, 1.503, 5.403], [9.496, 4.315, 11.401], [2.027, 4.667, 6.473], [2.945, 6.662, 9.994], [7.585, 8.789, 11.605], [4.959, 2.255, 9.734], [0.05, 9.358, 8.773], [6.083, 3.319, 9.279], [0.887, 4.226, 13.406], [5.926, 0.264, 11.621], [2.176, 8.104, 12.031], [6.69, 4.342, 6.683], [7.545, 0.778, 5.059], [4.416, 7.71, 5.788], [2.776, 3.269, 6.063], [7.392, 10.315, 11.051], [5.593, 3.934, 7.826], [2.401, 5.958, 5.505], [9.656, 5.201, 7.334], [9.346, 6.672, 6.723], [8.493, 0.841, 11.662], [8.824, 0.057, 5.787], [5.768, 4.851, 11.946], [1.715, 7.45, 10.694], [0.988, 8.35, 9.58], [1.202, 10.078, 5.88], [2.55, 5.073, 7.961], [4.798, 6.534, 8.105], [0.561, 6.338, 11.1], [6.067, 4.502, 10.383], [6.364, 1.635, 5.816], [6.533, 3.76, 12.861], [6.475, 1.238, 7.398], [9.808, 4.418, 13.01], [3.366, 1.736, 6.17], [7.773, 1.135, 8.382], [0.888, 9.844, 7.471], [2.002, -0.041, 15.58], [8.456, 7.984, 7.048], [6.737, 3.186, 5.571], [6.575, 6.266, 12.335], [7.441, 10.461, 9.446], [1.851, 8.677, 5.287], [3.81, 3.918, 19.37], [3.903, 2.438, 23.079], [2.317, 10.244, 19.772], [3.663, 0.657, 18.686], [9.857, 5.999, 17.939], [2.152, 1.29, 23.503], [3.809, 5.306, 17.961], [6.064, 8.2, 19.026], [2.15, 10.356, 21.975], [5.655, 10.354, 21.974], [6.266, 7.392, 16.364], [3.902, 3.691, 21.497], [5.641, 4.871, 19.856], [5.655, 8.981, 23.444], [9.153, 8.98, 23.455], [7.414, 8.943, 21.492], [5.316, 10.268, 17.072], [2.15, 6.542, 23.504], [6.322, 4.665, 17.315], [3.903, 0.966, 21.688], [9.15, 5.1, 21.98], [7.402, 6.219, 21.684], [5.654, 1.289, 23.502], [3.839, 7.542, 16.988], [7.849, 7.975, 19.742], [3.902, 7.689, 23.076], [5.501, 6.574, 17.965], [0.394, 8.943, 21.492], [7.405, 3.693, 21.495], [5.446, 0.371, 19.698], [0.832, 4.593, 17.848], [7.384, 2.271, 18.571], [0.402, 0.97, 21.686], [2.149, 5.102, 21.982], [3.901, 6.216, 21.689], [2.38, 5.959, 16.625], [4.554, 2.592, 17.768], [5.654, 3.731, 23.45], [2.562, 2.327, 19.321], [7.404, 0.97, 21.683], [2.96, 9.301, 15.029], [2.377, 0.295, 17.118], [0.401, 3.692, 21.5], [2.148, 8.982, 23.443], [5.652, 6.541, 23.502], [7.404, 2.436, 23.077], [5.652, 5.103, 21.979], [7.408, 4.134, 19.128], [3.903, 8.941, 21.492], [4.245, 5.043, 12.406], [7.678, 6.198, 18.643], [4.85, 8.789, 15.776], [8.447, 10.176, 17.02], [-0.021, 1.936, 18.255], [9.699, 7.71, 19.052], [7.404, 7.689, 23.075], [2.149, 4.822, 19.956], [9.148, 3.729, 23.453], [2.918, 4.592, 13.889], [0.691, 3.34, 19.412], [0.399, 7.69, 23.076], [9.057, 4.965, 16.48], [9.149, 6.537, 23.504], [9.153, 10.351, 21.977], [9.152, 1.286, 23.504], [0.4, 6.217, 21.688], [7.088, 2.107, 13.856], [6.801, 2.63, 15.719], [9.417, 5.896, 13.526], [6.964, 0.367, 18.34], [2.152, 3.731, 23.455], [0.401, 2.436, 23.082], [8.94, 3.319, 13.882], [0.363, 10.152, 15.651], [0.608, 7.786, 13.715], [6.206, 7.976, 12.355], [2.604, 6.381, 14.65], [9.358, 4.574, 19.661], [7.452, 5.883, 14.87], [2.152, 4.1, 15.749], [5.831, 8.411, 13.997], [0.253, 9.871, 18.474], [8.308, 0.611, 14.426], [4.654, 4.305, 15.122], [0.041, 2.994, 15.889], [8.427, 10.018, 19.577], [0.754, 7.065, 16.898], [8.874, 8.195, 14.96], [5.091, 1.489, 14.012], [3.514, 1.313, 13.372], [5.39, 3.418, 16.426], [2.228, 1.275, 14.619], [4.864, 8.365, 11.33], [8.951, 9.842, 15.381]]}, "run_times": ["melt and quench of 2 cells with the learned potential PET-MAD, 64 runs (166 atoms): 2,563 to 6,130 s each on 4 vCPUs (AMD EPYC, Intel Xeon).", "r²SCAN relaxation, 128 runs (166 atoms): 280 to 3,673 s each on 16 vCPUs (AMD EPYC, Intel Xeon).", "HSE06 single point, 4 runs (166 atoms): 729 to 1,142 s each on 16 vCPUs (AMD EPYC)."]}